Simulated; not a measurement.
{"material": "amorphous Si₃₉Te₆₁", "family": "infrared chalcogenide glasses", "design": {"base": "Te", "second": "Si", "second_percent": 39, "third": null, "third_percent": 0, "fourth": null, "fourth_percent": 0}, "nominal_atomic_percent": {"Si": 39.0, "Te": 61.0}, "method": "One cell of this glass, which learned potentials quenched from the melt and DFT then relaxed. One cell's values scatter about the glass's. The melts were cooled under a load, which was chosen to bring six trial glasses near their measured densities. So fast a quench leaves more disorder than a real glass has, and the composition may really crystallise or unmix. VASP then calculated the cells in r²SCAN+rVV10 at one k-point, without spin. A learned potential proposes how the ions follow a strain or a field, and directions in which it slides are pinned. That can leave one cell's modulus a fifth too high. The moduli are Voigt's averages, an upper bound. Neighbours are counted within 0.4 Å of the sum of their covalent radii but not across four-membered rings, and their means are over the atoms. The mean bond length averages each kind of bond's median. The formation energy is from the elements' crystals and molecules, with no correction. The electrons' responses are plain r²SCAN's. The spectrum is of independent electrons on a finer mesh, with the empty bands raised by HSE06's shift. Tauc's line is fitted where α is 100,000 to 400,000 per cm. The index is at 1550 nm, from that spectrum alone. The index leaves out the defects' absorption, below the Tauc gap or under 0.25 eV in r²SCAN. A nearly gapless cell's index can be a fifth from the others'.", "check_against_measurements": {"summary": "Against measurements on chalcogenide films and glasses, this method's mean error, and its root-mean-square error in a change, were: density 3% low and 4% (32 cases, and 1 with no value); Young's modulus 14% low and 20% (32 cases); index 7% high and 11% (18 cases); dielectric constant κ 4% high and 24% (8 cases, and 2 with no value); Tauc gap 22% low and 29% (27 cases). Over amorphous materials of all sorts, they were 1% high and 2% for 50 bond lengths, and 1% high and 13% for 53 coordination numbers. Between like materials the Tauc gap did no better than predicting no change. There were too few cases to judge dielectric constant κ. No formation energy or thermal conductivity was compared.", "properties": {"density": {"bar": "met", "least_change_taken_as_resolved": "10%"}, "Young's modulus": {"bar": "missed, with an error in a change of 20%, against a bar of 13% and 44% for predicting no change", "least_change_taken_as_resolved": "22%"}, "refractive index": {"bar": "missed, with an error in a change of 11%, against a bar of 3.5% and 22% for predicting no change", "least_change_taken_as_resolved": "13%"}, "mean bond length": {"bar": "missed, with an error in a change of 2.7% among films, against a bar of 2% and 22% for predicting no change", "least_change_taken_as_resolved": "4%"}, "mean coordination number": {"bar": "missed, with an error in a change of 13% (15% among films), against a bar of 10% and 69% for predicting no change", "least_change_taken_as_resolved": "17%"}}, "failed": {"Tauc gap, between like materials": "an error in a change of 29%, against a bar of 9% and 24% for predicting no change"}}, "atoms_in_the_cell": {"Si": 39, "Te": 61}, "density_g_per_cm3": 4.266, "youngs_modulus_gpa": 17.934, "mean_coordination": 2.78, "mean_bond_length_angstrom": 2.515, "formation_energy_ev_per_atom": 0.041, "static_dielectric_constant": 11.025, "refractive_index": 3.023, "tauc_gap_ev": 1.031, "bulk_modulus_gpa": 14.446, "shear_modulus_gpa": 6.934, "electronic_dielectric_constant": 8.381, "hse06_gap_between_levels_at_gamma_ev": 1.0, "failures": [], "structure_from_the_learned_potential": {"cubic_cell_side_angstrom": 15.111, "positions_angstrom": {"Si": [[0.761, 13.605, 10.919], [12.515, 8.28, 7.827], [5.967, 5.575, 11.604], [4.458, 7.372, 11.353], [4.493, 11.089, 1.758], [7.531, 2.493, 5.487], [1.284, 5.139, 12.018], [0.69, 1.438, 12.947], [12.01, 6.734, 4.513], [2.911, 3.726, 0.414], [2.828, 0.508, 8.352], [14.288, 6.155, 11.962], [10.259, 9.822, 14.353], [5.175, 8.594, 9.454], [6.51, 1.565, 14.858], [5.184, 3.518, 14.66], [6.845, 7.397, 8.288], [12.752, 9.776, 11.7], [0.167, 5.09, 2.65], [11.09, 1.589, 5.744], [4.543, 12.098, 8.427], [9.894, 14.668, 5.863], [0.919, 2.984, 11.158], [10.867, 7.336, 2.502], [13.628, 13.773, 11.723], [10.191, 5.864, 5.944], [13.041, 11.846, 12.941], [7.801, 12.103, 0.561], [10.857, 12.035, 13.866], [2.443, 11.078, 8.503], [10.517, 7.054, 8.008], [13.01, 5.299, 0.436], [12.972, 0.017, 3.633], [10.021, 14.803, 11.145], [13.386, 5.538, 9.918], [6.082, 13.571, 14.926], [8.14, 6.166, 4.788], [1.154, 2.158, 0.047], [3.144, 10.982, 5.066]], "Te": [[14.493, 6.759, 8.046], [1.493, 11.184, 10.842], [11.754, 9.387, 1.289], [4.646, 14.342, 9.534], [7.784, 0.159, 4.563], [14.742, 8.512, 12.665], [10.088, 13.169, 0.901], [9.1, 13.238, 7.787], [14.451, 7.139, 1.384], [1.11, 11.575, 6.428], [3.936, 8.619, 1.683], [12.462, 9.071, 5.431], [4.802, 3.392, 12.161], [7.562, 4.037, 3.487], [10.614, 5.236, 1.173], [10.844, 5.444, 9.918], [8.356, 0.29, 9.344], [2.354, 14.746, 12.503], [3.011, 8.55, 4.343], [3.169, 8.739, 7.892], [11.279, 1.887, 3.271], [10.676, 8.438, 12.313], [6.036, 6.947, 5.946], [8.561, 8.059, 3.197], [3.614, 0.929, 5.966], [0.531, 14.6, 8.605], [2.64, 4.488, 2.866], [1.32, 0.104, 1.561], [2.486, 6.305, 10.172], [12.584, 10.411, 9.204], [5.34, 11.844, 6.066], [2.684, 2.855, 9.282], [5.599, 0.171, 1.639], [2.177, 5.805, 14.286], [6.764, 11.639, 2.821], [9.207, 12.572, 12.01], [4.004, 8.756, 13.289], [12.147, 14.498, 9.8], [7.922, 5.866, 13.178], [13.285, 1.688, 6.929], [6.325, 5.667, 0.291], [15.042, 11.607, 14.319], [8.866, 8.881, 8.493], [9.05, 1.909, 14.951], [6.195, 15.082, 12.924], [2.718, 12.334, 3.002], [11.688, 13.237, 4.789], [9.654, 3.374, 6.915], [13.92, 13.957, 1.611], [5.995, 10.886, 10.111], [13.936, 5.036, 4.781], [13.728, 3.044, 10.093], [9.649, 2.007, 12.267], [14.208, 3.124, 1.36], [12.81, 4.533, 13.202], [7.089, 5.089, 9.374], [7.747, 9.859, 14.467], [14.964, 1.019, 4.811], [13.453, 0.637, 13.302], [4.191, 11.975, 14.536], [5.516, 2.748, 7.042]]}}, "structure_relaxed_by_dft": {"cubic_cell_side_angstrom": 15.119, "positions_angstrom": {"Si": [[0.702, 13.591, 10.913], [12.546, 8.228, 7.828], [5.985, 5.682, 11.682], [4.447, 7.429, 11.354], [4.47, 11.112, 1.748], [7.559, 2.526, 5.509], [1.313, 5.157, 12.008], [0.655, 1.432, 12.98], [12.033, 6.693, 4.516], [2.908, 3.709, 0.397], [2.818, 0.48, 8.397], [14.331, 6.162, 11.92], [10.232, 9.785, 14.362], [5.189, 8.615, 9.455], [6.525, 1.619, 14.889], [5.185, 3.531, 14.697], [6.862, 7.414, 8.307], [12.736, 9.74, 11.73], [0.193, 5.078, 2.651], [11.17, 1.627, 5.813], [4.514, 12.111, 8.435], [9.999, 14.696, 5.922], [0.904, 2.976, 11.221], [10.893, 7.288, 2.497], [13.601, 13.737, 11.74], [10.201, 5.846, 5.942], [13.015, 11.819, 12.957], [7.812, 12.127, 0.586], [10.837, 11.995, 13.868], [2.415, 11.103, 8.535], [10.538, 7.026, 7.996], [13.038, 5.3, 0.379], [13.026, 0.064, 3.6], [10.044, 14.773, 11.12], [13.399, 5.489, 9.916], [6.125, 13.636, 14.983], [8.155, 6.168, 4.771], [1.138, 2.178, 0.041], [3.083, 10.941, 5.052]], "Te": [[14.481, 6.644, 7.991], [1.456, 11.175, 10.867], [11.804, 9.308, 1.25], [4.668, 14.351, 9.563], [7.851, 0.161, 4.671], [14.721, 8.485, 12.715], [10.147, 13.089, 0.936], [9.173, 13.166, 7.748], [14.453, 7.138, 1.434], [1.046, 11.491, 6.445], [3.847, 8.678, 1.569], [12.48, 9.025, 5.435], [4.845, 3.458, 12.2], [7.541, 4.037, 3.477], [10.623, 5.228, 1.11], [10.853, 5.427, 9.925], [8.387, 0.202, 9.297], [2.298, 14.742, 12.494], [3.025, 8.527, 4.266], [3.193, 8.793, 7.903], [11.284, 1.93, 3.324], [10.649, 8.405, 12.316], [6.066, 6.974, 5.956], [8.59, 8.052, 3.171], [3.623, 1.012, 6.02], [0.503, 14.584, 8.574], [2.689, 4.525, 2.829], [1.325, 0.119, 1.565], [2.563, 6.244, 10.122], [12.628, 10.346, 9.223], [5.23, 11.928, 6.044], [2.626, 2.826, 9.308], [5.68, 0.234, 1.695], [2.168, 5.793, 14.305], [6.739, 11.677, 2.834], [9.148, 12.609, 12.067], [3.775, 8.875, 13.164], [12.153, 14.408, 9.789], [7.928, 5.927, 13.267], [13.404, 1.86, 6.92], [6.244, 5.722, 0.319], [15.002, 11.586, 14.377], [8.903, 8.876, 8.476], [9.075, 1.961, 14.859], [6.129, 0.046, 12.973], [2.667, 12.324, 3.009], [11.805, 13.295, 4.806], [9.649, 3.407, 6.935], [13.978, 13.949, 1.601], [6.002, 10.917, 10.1], [13.979, 5.004, 4.783], [13.703, 2.973, 10.167], [9.62, 1.991, 12.154], [14.2, 3.134, 1.335], [12.836, 4.519, 13.153], [7.123, 5.153, 9.457], [7.725, 9.867, 14.509], [15.025, 1.109, 4.725], [13.439, 0.572, 13.323], [4.255, 12.049, 14.543], [5.528, 2.796, 7.074]]}}, "run_times": ["melt and quench on a learned NEP in LAMMPS, and an anneal on PET-MAD-S 1.6, 6 runs (100 atoms): 604 to 713 s each on 4 vCPUs (AMD EPYC).", "r²SCAN+rVV10 relaxation in VASP, 6 runs (100 atoms): 422 to 816 s each on 16 vCPUs (AMD EPYC, Intel Xeon).", "r²SCAN response to a field in VASP, 4 runs (100 atoms): 1,151 to 1,958 s each on 16 vCPUs (AMD EPYC, Intel Xeon).", "r²SCAN+rVV10 force constants in VASP, 4 runs (100 atoms): 496 to 1,152 s each on 16 vCPUs (AMD EPYC, Intel Xeon).", "r²SCAN+rVV10 elastic constants in VASP, 6 runs (100 atoms): 764 to 1,088 s each on 16 vCPUs (AMD EPYC, Intel Xeon).", "HSE06 levels in VASP, 4 runs (100 atoms): 130 to 234 s each on 16 vCPUs (AMD EPYC, Intel Xeon).", "r²SCAN optical spectrum in VASP, 4 runs (100 atoms): 434 to 732 s each on 16 vCPUs (AMD EPYC, Intel Xeon)."]}